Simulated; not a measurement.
{"formula": "KCeCuTe4", "space_group": "P4/nmm", "property": "electric field gradients and quadrupole couplings", "method": {"name": "r²SCAN+rVV10", "program": "dft", "known_error": "In our tests on 74 crystals, none a known magnet or with a U, 83 quadrupole couplings lay typically 10% from the measured ones, but small ones can be far off, and in four salts with nearly degenerate d orbitals Fe's Mössbauer splittings were mostly 1.6 to 3 times too large."}, "notes": ["The gradients are for atoms at rest. Vzz is the tensor's principal value of largest size. A coupling is the size of eQVzz/h, for the isotope's tabulated quadrupole moment Q (Stone, IAEA, INDC(NDS)-0833, 2021). A site's number counts its element's sites in the structure's order.", "Spin–orbit coupling is left out, which can move the gradients at and beside Ce and Te. In our tests it moved some heavy elements' by next to nothing, and Bi's in Bi₂Se₃ by over half.", "The gradients are those of the magnetic state, whose order, uneven filling of the orbitals or slight distortion can give a site a gradient or an asymmetry that the structure's symmetry forbids. Where it makes a site's atoms differ, the largest is given. An NQR line leaves out the hyperfine field of that order, which would split it.", "The remaining notes are on the crystal's structure and ground state.", "r²SCAN leaves the 4f electron of trivalent Ce at the Fermi level, which can make an insulator a metal. A partly filled 4f shell has several states in r²SCAN, and a calculation can end in one that is up to 0.1 eV per atom above the lowest.", "r²SCAN+rVV10 can give a metal moments that are too large, or that the real one lacks, and can choose the wrong order."], "caution": "Some of these results are doubtful; see the notes after them.", "structure": {"origin_choice": 2, "cell": {"a": 4.425, "c": 21.108}, "sites": [["K", "2c", 0.25, 0.25, 0.1419], ["Ce", "2c", 0.25, 0.25, 0.5993], ["Cu", "2a", 0.75, 0.25, 0], ["Te", "2c", 0.25, 0.25, 0.4431], ["Te", "2c", 0.25, 0.25, 0.9299], ["Te", "4f", 0.75, 0.25, 0.2809]], "relaxed_in": "r²SCAN+rVV10", "starting_structure": "a calculated one from the Materials Project"}, "values": {"sites": {"K": {"Vzz_1e21_V_per_m2": 0.06, "asymmetry": 0.0, "isotope": "39K", "quadrupole_coupling_size_MHz": 0.088, "highest_NQR_line_MHz": 0.044}, "Ce": {"Vzz_1e21_V_per_m2": null}, "Cu": {"Vzz_1e21_V_per_m2": 1.91, "asymmetry": 0.0, "Vzz_axis": "along c", "isotope": "63Cu", "quadrupole_coupling_size_MHz": 10.2, "highest_NQR_line_MHz": 5.09}, "Te1": {"Vzz_1e21_V_per_m2": -5.27, "asymmetry": 0.0}, "Te2": {"Vzz_1e21_V_per_m2": -15.3, "asymmetry": 0.0}, "Te3": {"Vzz_1e21_V_per_m2": -49.9, "asymmetry": 0.06}}}, "ground_state": {"method": "r²SCAN+rVV10", "program": "dft", "energy_above_hull_meV_per_atom": 0, "magnetic_order": "ferromagnetic", "kind_of_order_is_decided_in_this_method": false}, "notes_on_the_results": {"notes": ["In 10²¹ V/m², Vzz comes out as +0.1 (asymmetry 0.00) at Ce. That isn't given as a value, since the f shell may be partly filled, and this calculation can't be relied on for which of its orbitals are filled.", "By Löwdin's projections, Cu's d orbitals hold 9.82 electrons, and dxy + dx²−y² − (dxz + dyz)/2 − dz² is +0.04, with z along the axis of Vzz. These counts move charge from anions to cations, so they compare only between sites with like neighbours, and to about 0.03 electron. A positive imbalance makes Vzz more positive, but uneven p orbitals, which aren't counted, often outweigh it.", "At K, Te1, Te2 and Te3, a coarser mesh of k-points may change the gradient by up to a quarter, or by 0.04 × 10²¹ V/m² where it is small.", "The remaining notes are on the crystal's structure and ground state.", "The magnetic order is undecided, since the lowest states are too close to rank with confidence."]}, "run_times": {"this_property": ["r²SCAN+rVV10 single point with electric field gradients, 2 runs (14 atoms, spin-polarised): 77 s (256 k-points) and 1.8 min (484 k-points) on 16 vCPUs (AMD EPYC).", "r²SCAN+rVV10 single point (14 atoms, 432 k-points, spin-polarised): 2.1 min on 16 vCPUs (AMD EPYC).", "Together these used 82 vCPU-minutes."]}}